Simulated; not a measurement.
{"material": "amorphous Si₅₄N₂₅H₂₁ at 2.555 g/cm³", "nominal_atomic_percent": {"H": 21.0, "N": 25.0, "Si": 54.0}, "how_its_cells_were_made": "Learned potentials (NEPs) cooled 6 melts of about 117 atoms (starting temperature 3000 to 3400 K) at 7.5 to 120 K/ps, at the stated density. Of several coolings of each, the amorphous one of lowest energy was annealed by the learned potential PET-MAD. The amorphous ones were 6 from NEP89. VASP, in r²SCAN+rVV10 without spin, then relaxed each glass's atoms at 0 K. Springs hindered gas molecules from forming while it was hot. The density is an input. So fast a quench leaves far more dangling bonds than a real film has, and the composition may really crystallise or unmix.", "cells": 6, "density": {"method": "It's an input.", "g_per_cm3": 2.56}, "pressure": {"method": "The static pressure at that density, in r²SCAN+rVV10 by our DFT code.", "known_error": "It was within 1.5 GPa of VASP's in 19 films. It depends on the quench, and isn't a prediction of a deposited film's stress.", "gpa": 4.8}, "thermal_conductivity": {"method": "Calculated by the harmonic theory of Allen and Feldman, in r²SCAN+rVV10 without spin, by our plane-wave PAW DFT code. That relaxed each cell's atoms again at its volume, to 0.003 eV/Å, and found its force constants by perturbation theory, at 500 eV and the k-point (¼, ¼, ¼). They were interpolated to 4×4×4 wavevectors, with the long-ranged forces of the Born charges. Those forces are left out in cell 5, where the filled and empty levels at that k-point, which may be a defect's, lie within 0.5 eV, and the levels there are smeared by 0.05 eV. A mode's diffusivity sums its couplings to the others by the heat flux, and we gave that sum's delta function a Gaussian's standard deviation of 1.3 to 1.4 meV, which is four spacings of the lower half of the modes. The modes have Bose–Einstein statistics, and the structure is frozen at every temperature. Anharmonicity, the long free paths of sound waves, any electrons' heat and a film's interfaces are left out.", "known_error": "It failed its check, and can read far too low. For 17 films of silicon nitride, silicon and carbon at room temperature, it gave a median 0.7 of the measured value, and 0.4 to 1.0 for eight in ten. It told them apart no better than one constant does. Hydrogenated silicon came out at a third of the measured value, and a bulk diamond-like carbon at under a tenth. Three carbon films read 0.8 to 1.5 at room temperature, and 0.4 to 0.9 at 100 K.", "numerical_tests": "In tests on ten networks' cells, more k-points moved the value at 300 K by 1% or less, and the Born charges' forces by up to 3%. Twice the atoms raised silicon's by 11%. VASP's force constants, with our own sum, agreed within about 1% in one cell.", "cautions": ["Some of these results are doubtful; see the notes after them."], "at_300_k_w_per_m_k": 0.799, "its_standard_error_over_the_cells": 0.005, "by_cell_at_300_k_w_per_m_k": {"1": 0.781, "2": 0.814, "3": 0.8, "4": 0.792, "5": 0.795, "6": 0.813}, "thermal_diffusivity_at_300_k_mm2_per_s": 0.403, "by_temperature_w_per_m_k": {"100 K": 0.401, "150 K": 0.566, "200 K": 0.675, "250 K": 0.748, "300 K": 0.799, "400 K": 0.863, "500 K": 0.9, "600 K": 0.922}, "notes_on_the_results": {"cautions": ["In every cell, halving or doubling the Gaussian changes the value at 100 K by 11 to 18%."]}}, "minimum_thermal_conductivity": {"method": "Cahill and Pohl's formula, for comparison, with the speeds of sound from Voigt's averages of VASP's r²SCAN+rVV10 elastic constants. For those a learned potential proposed how the ions follow a strain.", "known_error": "For 17 films, the value at 300 K was a median 0.75 of the measured one, and 0.55 to 1.5 for eight in ten. It told them apart no better than one constant does.", "longitudinal_and_transverse_speeds_km_per_s": [8.29, 4.72], "at_300_k_w_per_m_k": 1.4, "at_high_temperature_w_per_m_k": 1.9}, "thermodynamics": {"method": "Our harmonic sums over the same r²SCAN+rVV10 modes of our DFT code, at constant volume.", "known_error": "They weren't checked against measurements. They leave out anharmonicity, expansion, the glass transition and the configurational entropy.", "heat_capacity_j_per_g_k": {"100 K": 0.243, "150 K": 0.41, "200 K": 0.556, "250 K": 0.677, "300 K": 0.775, "400 K": 0.918, "500 K": 1.01, "600 K": 1.08}, "vibrational_entropy_at_300_k_j_per_k_and_mole_of_atoms": 12.6, "zero_point_energy_mev_per_atom": 117.0}, "vibrations": {"method": "Our sums over the same harmonic r²SCAN+rVV10 modes and Allen–Feldman diffusivities of our DFT code, with the cells pooled. A participation ratio is 1 where all atoms share a mode's energy equally.", "known_error": "They weren't checked against measurements. In four cells of various glasses, VASP's wavenumbers agreed within about 5 cm⁻¹ (root mean square). So small a cell describes the lowest band poorly, and overstates a localised mode's participation ratio.", "columns": ["per cent of the modes", "their mean diffusivity in mm²/s", "per cent of the conductivity at 300 K", "their mean participation ratio at Γ", "per cent of the infrared intensity at Γ, by the Born charges of cells 1, 2, 3, 4 and 6"], "by_wavenumber_per_cm": {"0 to 200": [15.0, 0.749, 45.9, 0.35, 0.7], "200 to 400": [23.8, 0.446, 38.1, 0.39, 3.9], "400 to 600": [22.1, 0.201, 12.3, 0.29, 8.8], "600 to 800": [12.6, 0.08, 1.9, 0.12, 23.7], "800 to 1000": [15.5, 0.101, 1.7, 0.13, 46.2], "1000 to 1200": [3.8, 0.049, 0.1, 0.07, 5.9], "1200 to 1400": [0.2, 0.0, 0.0, 0.01, 0.1], "1600 to 1800": [0.1, 0.031, 0.0, 0.01, 1.3], "1800 to 2000": [0.1, 0.0, 0.0, 0.01, 0.1], "2000 to 2200": [2.5, 0.001, 0.0, 0.01, 4.2], "2200 to 2400": [3.4, 0.002, 0.0, 0.01, 3.6], "2400 to 2600": [0.2, 0.0, 0.0, 0.01, 0.1], "3000 to 3200": [0.1, 0.0, 0.0, 0.01, 0.5], "3200 to 3400": [0.2, 0.0, 0.0, 0.01, 0.2], "3400 to 3600": [0.3, 0.0, 0.0, 0.01, 0.3]}}, "dielectric_response": {"method": "Perturbation theory in r²SCAN+rVV10 by our DFT code, on a shifted 2×2×2 mesh, with the ions' part from the harmonic modes at Γ. One soft mode can dominate that part in a cell, so these are medians over cells 1, 2, 3, 4 and 6.", "known_error": "These weren't checked against measurements, and defect levels in a quenched cell's gap can inflate them. In 16 cells the electronic constant was a median 7% above that of a method in VASP, and the static one 11%.", "electronic_dielectric_constant": 9.89, "static_dielectric_constant": 13.4, "mean_born_charges_e": {"H": -0.5, "N": -3.05, "Si": 1.61}}, "run_times": ["r²SCAN+rVV10 relaxation, perturbation theory with a field and Allen–Feldman sums in our DFT code, 5 runs (117 to 118 atoms): 588 to 970 s each on 16 vCPUs (AMD EPYC).", "r²SCAN+rVV10 relaxation, perturbation theory and Allen–Feldman sums in our DFT code (118 atoms): 599 s on 16 vCPUs (AMD EPYC)."]}